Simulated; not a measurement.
{"formula": "MoTe2", "space_group": "P-6m2", "property": "dielectric response", "method": {"name": "r²SCAN perturbation theory for the field, and r²SCAN+rVV10 finite displacements for the vibrations, at 0 K", "program": "dft"}, "notes": ["In our tests on crystals that have gaps under 1.5 eV and no Pb or Bi, the electronic permittivity was up to 40% off.", "The indices and the reflectance, at normal incidence, hold well below the gap and above the vibrations, and the polarisability is by Clausius and Mossotti's relation. A single permittivity is a mean over directions, and the single index and the reflectance follow from the mean electronic permittivity. The principal indices are listed lowest first, and the birefringence is their spread.", "Tensors have x along a and y in the plane of a and b, and a Born tensor is that of the atom at its site's listed position, with a row for each direction of the field. An element's sites are numbered in the structure's order.", "The listed frequencies are harmonic, at Γ and transverse, with each degenerate set given once. Stability away from Γ wasn't calculated.", "The values leave out spin–orbit coupling.", "The remaining notes are on the crystal's structure and ground state.", "Without spin–orbit coupling, a narrow gap in r²SCAN+rVV10 of a compound of Sb, Te, Hg or Tl can be too wide as well as too narrow."], "caution": "Some of these results are doubtful; see the notes after them.", "values": {"static_permittivity": 15.5, "electronic_permittivity": 14.4, "ionic_permittivity": 1.05, "refractive_index": 3.8, "principal_refractive_indices": [2.654, 4.257, 4.257], "birefringence": 1.604, "reflectance_below_the_gap": 0.34, "electronic_polarisability_Å3_per_formula_unit": 15.5, "static_permittivity_tensor": [[19.6, 0, 0], [0, 19.6, 0], [0, 0, 7.17]], "electronic_permittivity_tensor": [[18.1, 0, 0], [0, 18.1, 0], [0, 0, 7.04]], "born_charges_e": [{"site": "Mo1", "mean": -2.45, "tensor": [[-3.12, 0, 0], [0, -3.12, 0], [0, 0, -1.12]]}, {"site": "Mo2", "mean": -2.44, "tensor": [[-3.12, 0, 0], [0, -3.12, 0], [0, 0, -1.09]]}, {"site": "Te1", "mean": 1.22, "tensor": [[1.56, 0, 0], [0, 1.56, 0], [0, 0, 0.55]]}, {"site": "Te2", "mean": 1.22, "tensor": [[1.56, 0, 0], [0, 1.56, 0], [0, 0, 0.54]]}, {"site": "Te3", "mean": 1.23, "tensor": [[1.56, 0, 0], [0, 1.56, 0], [0, 0, 0.56]]}], "infrared_active_frequencies_cm-1": [20, 119, 175, 238, 238, 290, 293], "permittivity_that_each_adds": [0.0, 0.0, 0.0, 0.31, 0.7, 0.04, 0.0], "other_optical_frequencies_cm-1": [7, 27, 31, 118, 120, 175, 177, 238, 293], "highest_polar_longitudinal_frequency_cm-1": 293}, "measured": ["Measured on MoTe2 (2H, P63/mmc): electronic permittivity 8.4 (along c, 77 K, derived from reflectance at 1.6 um, liquid-nitrogen temperature).", "Measured on MoTe2 (2H, P63/mmc): electronic permittivity 8.4 (along c, from reflectance at 1.6 um, at liquid-nitrogen temperature).", "Measured on MoTe2 (P63/mmc): highest zone-centre phonon 290 cm⁻¹ (micro-Raman).", "Measured on MoTe2 (2H, P63/mmc): refractive index 3.3 (at 1550 nm, along c, spectroscopic ellipsometry).", "Measured on MoTe2 (2H, P63/mmc): refractive index 4.84 (at 1550 nm, in the basal plane, spectroscopic ellipsometry).", "Measured on MoTe2 (P63/mmc): size of the birefringence 1.54 (roughly, negative, for light of 1,550 nm, by spectroscopic ellipsometry, on exfoliated multilayer flakes).", "Measured on MoTe2 (2H, P63/mmc): static permittivity 22.3 (in the basal plane, infrared reflectivity)."], "structure": {"cell": {"a": 3.54, "c": 22.015}, "sites": [["Mo", "1a", 0, 0, 0], ["Mo", "2h", "1/3", "2/3", 0.3222], ["Te", "2g", 0, 0, 0.2406], ["Te", "2g", 0, 0, 0.4037], ["Te", "2h", "1/3", "2/3", 0.0815]], "relaxed_in": "r²SCAN+rVV10", "starting_structure": "a calculated one from the Alexandria database"}, "ground_state": {"method": "r²SCAN+rVV10", "program": "dft", "energy_above_hull_meV_per_atom": 11, "magnetic_order": "none"}, "notes_on_the_results": {"notes": ["The least direct gap is only 1.10 eV in r²SCAN, whose gaps are usually too narrow, so the electronic permittivity and the figures that follow from it may be too large. In our tests r²SCAN's ε∞ was 7% above measurement in GaAs, but 29% in Cu₂O, whose band edge has d states.", "Of the 1.05 that the ions add to the mean permittivity, 0.70 comes from the vibration at 238 cm⁻¹ (kinetic energy 73% Mo and 27% Te) and 0.31 from that at 238 cm⁻¹ (73% Mo and 27% Te). The polar vibrations' mean frequency, weighted by what each adds and taken over inverse squares, is 240 cm⁻¹.", "The lowest optical vibration's kinetic energy is 73% Te and 27% Mo, and the highest one's 73% Mo and 27% Te.", "The lowest frequency is too near zero to tell whether the crystal would distort, since for such a vibration a real one under 20 cm⁻¹ can't be told from an imaginary one.", "In this method a strain lowers the structure's energy, so it is mechanically unstable, and these values are for it undistorted.", "The remaining notes are on the crystal's structure and ground state.", "The crystal lies 11 meV per atom above another structure of this formula, a measured one (COD 9009147) in space group P6_3/mmc."], "on_the_method": {"known_error": "In our tests against measurements, in r²SCAN, electronic permittivities over 5, in transition metals' compounds, were typically 16% too high (12 crystals), and static ones under 20 in those compounds were 13% off (10, mostly measured at room temperature)."}}, "run_times": {"this_property": ["r²SCAN+rVV10 finite-difference Γ-point phonons with their ground state (9 atoms, 162 k-points): 72 s on 16 vCPUs (AMD EPYC).", "r²SCAN DFPT permittivity and Born charges with their ground state (9 atoms, 162 k-points, further k-points of its own for the field's response): 23 s on 16 vCPUs (AMD EPYC).", "Together these used 25 vCPU-minutes."]}}